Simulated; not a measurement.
{"formula": "Ac2Pu2O7", "space_group": "Fd-3m", "property": "relaxed structure and formation energy", "method": {"name": "r²SCAN+U (U = 1 eV on Pu)", "program": "dft", "known_error": "On 18 oxides and halides of Np and Pu in our tests, each left out of the fit of its elements' energies, it missed measured formation enthalpies by 0.04 eV per atom on average, but, partly against estimated enthalpies, it put some halides 0.05 to 0.27 too low."}, "notes": ["A learned potential took the relaxation's first steps, and DFT finished it. No distortion of lower symmetry was looked for, except any that an order of spins or orbitals brings, so the crystal may be unstable against one.", "The values with spin–orbit coupling rest on a further run, with no atom moved and the spins started along c. All the others leave it out.", "The hull is built from a list of measured and predicted phases of these elements, in the same method. Most of those were relaxed by a learned potential and then loosely by DFT, which in a few left the potential's cell as it was.", "The energies of the metals with a U, and of O₂, F₂ and Cl₂, each have a shift that is fitted to measured formation enthalpies.", "The density takes Pu's mass number as 244.", "A label such as O1 counts that element's sites, in the structure's order.", "The formation energy is relative to fcc Ac, Pu's fitted energy and O₂'s fitted energy.", "Our list of phases has no other structure of this formula, so none was compared.", "The moments on plutonium are the spins alone, without the orbital moment, which opposes the spin and is usually as large or larger. The real moments on plutonium, and their order, may be quite different, or they may vanish.", "Actinium and plutonium have no stable isotopes, so this crystal is radioactive.", "The formation energy isn't corrected for spin–orbit coupling.", "In our tests on NpO₂ and PuO₂, the gap in r²SCAN+U was 0.9 to 1.4 eV too narrow (against the measured gaps in McCleskey et al., J. Appl. Phys. 113, 013515, 2013).", "With spin–orbit coupling a gap in r²SCAN+U is usually too narrow, so it needn't be nearer the real one than the gap without.", "r²SCAN+U can choose the wrong magnetic order, or give one to a crystal that really has none."], "caution": "Some of these results are doubtful; see the notes after them.", "values": {"formation_energy_eV_per_atom": -3.663, "energy_above_hull_meV_per_atom": 0, "band_gap_eV": 1.32, "gap_is_direct": true, "least_direct_gap_eV": 1.32, "density_g_per_cm3": 9.55, "volume_Å3_per_atom": 16.67, "magnetic_order": "ferromagnetic", "kind_of_order_is_decided_in_this_method": true, "net_moment_μB_per_formula_unit": 8.0, "band_gap_with_spin_orbit_eV": 1.15, "dimensions_of_bonding": 3, "is_polar": false, "nearest_neighbours_Å": {"Pu–O": 2.24, "Ac–O": 2.46}, "neighbours": {"Ac": "8 O (2 at 2.46 and 6 at 2.72 Å) [distorted AcO₈ cube]", "Pu": "6 O at 2.24 Å [PuO₆ octahedron, angles 81 to 99°]", "O1": "4 Ac at 2.46 Å", "O2": "2 Pu at 2.24 Å (127° apart) and 2 Ac at 2.72 Å"}, "lowest_mixture_of_other_formulas": [{"formula": "PuO2", "space_group": "Fm-3m", "share_of_atoms": 0.545, "formation_energy_eV_per_atom": -3.613, "structure_is_from": "the Materials Project"}, {"formula": "Ac2O3", "space_group": "P-3m1", "share_of_atoms": 0.455, "formation_energy_eV_per_atom": -3.688, "structure_is_from": "the Materials Project"}], "energy_above_that_mixture_meV_per_atom": -16}, "structure": {"origin_choice": 2, "cell": {"a": 11.361}, "sites": [["Ac", "16c", 0, 0, 0], ["Pu", "16d", 0.5, 0.5, 0.5], ["O", "8a", 0.125, 0.125, 0.125], ["O", "48f", 0.4121, 0.125, 0.125]], "relaxed_in": "r²SCAN+U (U = 1 eV on Pu)", "before_relaxation": {"source": "a calculated one from the Alexandria database", "space_group": "Fd-3m", "origin_choice": 2, "cell": {"a": 11.346}, "sites": [["Ac", "16c", 0, 0, 0], ["Pu", "16d", 0.5, 0.5, 0.5], ["O", "8a", 0.125, 0.125, 0.125], ["O", "48f", 0.4129, 0.125, 0.125]]}}, "notes_on_the_results": {"notes": ["Through its 8 O, Ac shares edges with 6 Ac and 6 Pu. Through its 6 O, Pu shares edges with 6 Ac, and corners with 6 Pu (Pu–O–Pu 127°).", "The relaxed crystal is itself among the listed phases, one from Alexandria.", "An order of the f orbitals shifts atoms by up to 0.03 Å, which is averaged out in the structure that is given.", "Occupations of the f shells' natural orbitals, out of 1 for each spin, with U = 1 eV on Pu: Pu, majority 0.99 × 4, 0.18, 0.16, 0.13 and minority 0.13, 0.10 × 2, 0.05, 0.03 × 2, 0.00. These 5f orbitals are found without spin–orbit coupling, which would mix them, so the real states are combinations of them.", "The electrons with a U may settle in several states, and this is the lowest that a search found in this cell. The orbitals with a U have less symmetry than the starting structure, and the atoms were free to follow.", "The band gap is direct, at Γ. Both edges of the gap belong to the majority spin."]}, "run_times": {"relaxation_and_ground_state": ["The learned potential PET-OMat, first guess at the structure, which DFT may not use (22 atoms): 9 s on 4 vCPUs (AMD EPYC).", "r²SCAN+U single point, 10 runs (22 atoms, spin-polarised): from 23 s to 86 s (both of those: 3×3×3 k-mesh) on 4 vCPUs, summing to 9.2 min.", "r²SCAN+U single point, 6 runs (spin-polarised, light settings): from 16 s (22 atoms, 3×3×3 k-mesh) to 72 s (44 atoms, 16 k-points) on 16 vCPUs, summing to 4.2 min.", "r²SCAN+U search for the lowest filling of the orbitals, 3 runs (22 atoms, 2×2×2 k-mesh, spin-polarised, light settings): 59 s to 3.4 min each on 4 vCPUs, summing to 7.2 min.", "r²SCAN+U relaxation, 6 runs (spin-polarised): from 66 s (22 atoms, 5×5×5 k-mesh, 2 steps) to 67 min (44 atoms, 64 k-points, 6 steps) on 16 vCPUs, summing to 78 min.", "r²SCAN+U relaxation (44 atoms, 64 k-points, spin-polarised, 7 steps): 4.2 h on 32 vCPUs (Intel Xeon).", "r²SCAN+U relaxation, with its SCF unconverged (44 atoms, 64 k-points, spin-polarised, 4 steps): 4.2 h on 16 vCPUs (Intel Xeon).", "r²SCAN+U single point with band energies, 2 runs (22 atoms, 128 k-points, spin-polarised): 72 s (bands at 44 k-points) and 75 s (bands at 3 k-points) on 16 vCPUs (Intel Xeon).", "r²SCAN+U single point with band energies (22 atoms, 16 k-points, bands at 9 k-points, spin-polarised): 97 s on 4 vCPUs (Intel Xeon).", "r²SCAN+U+SOC single point with band energies, 2 runs (22 atoms, 16 k-points): 11 min (bands at 9 k-points) and 25 min (with a search for the band edges over many further k-points) on 16 vCPUs (Intel Xeon).", "Together these used 236 vCPU-hours."]}}